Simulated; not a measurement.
{"formula": "PoAt2Br6", "space_group": "C2/c", "property": "orbital make-up of the electronic states", "method": {"name": "r²SCAN+rVV10, with Löwdin's projections of the states", "program": "our DFT code", "known_error": "In our tests on 61 crystals, our DFT code and VASP agreed within 0.05 eV on a centre and 1 point on a share nine times in ten, but another choice of orbitals often changes a share by 10 to 60% of itself, and typically moves a centre by 0.1 eV, or by 0.3 for an early metal's d and 0.7 for a metal's p."}, "notes": ["Our DFT code projects the states on free atoms' orbitals, made orthogonal by Löwdin's method, and our own script averages over energy, so counts and shares are approximate.", "A shell's centre is the mean energy of the middle 80% of its filled states, over all its element's atoms, and its marks are the means around their 10% and 90% points. Its count includes its share of the bonds, so a formally empty shell has one too.", "Energies are from the valence-band top, and states are counted down to −17 eV. A shell may have gaps between its marks, so its centre is a mean and needn't be a level. Weight in a distant band can pull a mark far out, and the centre too.", "The shares of the highest filled and the lowest empty state are means over any states that are degenerate with them. Those within 0.3 eV can differ, since a flatter band nearby can outweigh that state.", "The rest of the states lies in shells that aren't named, such as most elements' outer s, or in no orbital, as between the atoms.", "These states are calculated without spin–orbit coupling, which would split At 6p, Br 4p and Po 6p, and could mix or swap the make-up of the band edges.", "The remaining notes are on the crystal's structure and ground state.", "Nearly all the compounds of At and Po from which the hull is built are copies of like elements' compounds, so a missing competing phase is likelier than usual.", "Spin–orbit coupling, left out unless a result names it, is strong in At. In our r²SCAN tests it raised four astatides' formation energies by 0.2 eV per At atom, lowered KAtF₄'s by as much, and narrowed the astatides' gaps by up to 0.9 eV.", "The ground state's two gaps alone don't show whether spin–orbit coupling has inverted the bands.", "Without spin–orbit coupling, the gap in r²SCAN+rVV10 of a compound of Pb, Bi or Po can be far wider than the real one, as it is in PbTe and Bi₂Te₃.", "With spin–orbit coupling a gap in r²SCAN+rVV10 is usually too narrow, unless the bands are inverted, so it needn't be nearer the real one than the gap without."], "structure": {"cell": {"a": 14.041, "b": 12.993, "c": 7.839, "beta": 98.85}, "sites": [["Po", "4e", 0, 0.0878, 0.25], ["At", "8f", 0.1383, 0.5002, 0.1543], ["Br", "8f", 0.1106, 0.0751, 0.9795], ["Br", "8f", 0.119, 0.2245, 0.407], ["Br", "8f", 0.1335, 0.3481, 0.9014]], "relaxed_in": "r²SCAN+rVV10", "starting_structure": "a guess, made by putting other elements into another crystal's structure, with its cell estimated from like compounds, by learned potentials and a fit to DFT's volumes"}, "values": {"filled_shells": {"Po 6p": {"electrons_per_atom": 2.7, "centre_eV": null, "lower_mark_eV": null, "upper_mark_eV": -4.2}, "At 6p": {"electrons_per_atom": 4.8, "centre_eV": -1.61, "lower_mark_eV": -4.9, "upper_mark_eV": -0.2}, "Br 4p": {"electrons_per_atom": 5.3, "centre_eV": -2.74, "lower_mark_eV": -5.0, "upper_mark_eV": -1.6}}, "shares_within_0.3_eV_of_the_valence_band_top_percent": {"At 6p": 86, "Br 4p": 13, "Po 6p": 1, "the rest": 1}, "shares_within_0.3_eV_of_the_conduction_band_bottom_percent": {"Po 6p": 51, "Br 4p": 39, "At 6p": 3, "the rest": 6}, "shares_of_the_highest_filled_state_percent": {"At 6p": 94, "Br 4p": 6}, "shares_of_the_lowest_empty_state_percent": {"Po 6p": 51, "Br 4p": 39, "At 6p": 4, "the rest": 6}}, "ground_state": {"method": "r²SCAN+rVV10", "program": "our DFT code", "energy_above_hull_meV_per_atom": 39, "magnetic_order": "none"}, "notes_on_the_results": {"notes": ["Part of Po 6p lies far down, among the s bands, which pull its lower mark down to −12.5 eV, and can pull its centre too, which comes out at −5.54 eV, so neither is given as a value."]}, "run_times": {"this_property": ["Our DFT code, r²SCAN+rVV10 single point with density of states (18 atoms, 36 k-points, 252-point k-mesh for the density of states): 70 s on 16 vCPUs (Intel Xeon)."]}}